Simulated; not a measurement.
{"formula": "Ba5Mn3O12Cl", "space_group": "P6_3/m", "property": "band gap", "method": {"name": "HSE06, without phonons or spin–orbit coupling", "program": "dft", "known_error": "In our tests on 44 magnetic insulators of 3d metals, HSE06 missed the measured gap, mostly an edge of absorption, by 0.7 eV on average, and was usually too wide."}, "notes": ["HSE06's band edges were sought on its k-mesh, at points where the ground state's bands lie at or near their edges, and where its own levels pointed to a narrower gap. So a place that symmetry doesn't fix is usually taken from those bands, and is only rough.", "Excitations within a partly filled d shell can absorb light far below this gap.", "Coordinates of k are in the reciprocal axes of the conventional cell.", "The remaining notes are on the crystal's structure and ground state.", "r²SCAN+U can choose the wrong magnetic order, or give one to a crystal that really has none."], "caution": "The crystal's structure or ground state is in some doubt; see the notes after the results.", "structure": {"cell": {"a": 10.504, "c": 7.755}, "sites": [["Ba", "4f", "1/3", "2/3", 0.0008], ["Ba", "6h", 0.2585, 0.0116, 0.25], ["Mn", "6h", 0.0348, 0.6298, 0.25], ["Cl", "2b", 0, 0, 0], ["O", "6h", 0.1233, 0.5316, 0.25], ["O", "6h", 0.4785, 0.3282, 0.25], ["O", "12i", 0.0977, 0.7404, 0.0758]], "relaxed_in": "r²SCAN+U (U = 1.7 eV on Mn)", "starting_structure": "a calculated one from the Materials Project"}, "values": {"band_gap_eV": 3.6, "gap_type": "direct", "valence_top_at": "near k = (0.09, 0.03, 0)", "conduction_bottom_at": "near k = (0.09, 0.03, 0)", "least_direct_gap_eV": 3.6, "sizes_of_the_largest_moments_within_atomic_spheres_μB": {"Mn": 1.56}}, "ground_state": {"method": "r²SCAN+U", "program": "dft", "energy_above_hull_meV_per_atom": 0, "band_gap_eV": 2.16, "magnetic_order": "ferrimagnetic", "kind_of_order_is_decided_in_this_method": false}, "notes_on_the_results": {"notes": ["Both edges belong to the majority spin.", "The remaining notes are on the crystal's structure and ground state.", "The magnetic order is undecided, since the lowest states are too close to rank with confidence."]}, "run_times": {"this_property": ["HSE06 single point with band energies (42 atoms, 12 k-points, bands at 6 k-points, spin-polarised): 3.0 min on 32 vCPUs (AMD EPYC)."]}}